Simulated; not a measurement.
{"formula": "Mg2AuAl3", "space_group": "P6_3/mmc", "property": "relaxed structure and formation energy", "method": {"name": "r²SCAN", "program": "our DFT code", "known_error": "On alloys and other crystals with few anions or none in our tests, it missed measured formation enthalpies by 0.05 eV per atom and volumes by 1.5% on average. Its competing phases and elements may have used any of our builds. Put on one zero, their energies agreed within 0.13 meV per atom in nine of ten, but about one magnetic run in fifty ended in another state."}, "notes": ["A learned potential took the relaxation's first steps, and DFT finished it. No distortion of lower symmetry was looked for, except any that an order of spins or orbitals brings, so the crystal may be unstable against one.", "The values with spin–orbit coupling rest on a further run, with no atom moved. All the others leave it out. In our tests on six compounds, our DFT code and VASP differed by 0.01 eV per atom on average in the coupling's effect on the formation energy.", "The hull is built from a list of measured and predicted phases of these elements, in the same method. Most of those were relaxed by a learned potential and then loosely by DFT, which in a few left the potential's cell as it was.", "In our tests the cohesive energies of 22 transition metals missed by 0.4 eV per atom on average, and a compound carries its elements' errors in proportion.", "The states at the Fermi level are averaged over about 0.1 eV.", "The formation energy is relative to hcp Mg, fcc Au and fcc Al.", "Our list of phases has no other structure of this formula, so none was compared."], "values": {"formation_energy_eV_per_atom": -0.268, "energy_above_hull_meV_per_atom": 10, "cohesive_energy_eV_per_atom": 3.2, "band_gap_eV": 0.0, "states_at_fermi_level_per_eV_per_atom": 0.25, "unenhanced_sommerfeld_coefficient_mJ_per_K2_per_mol_of_atoms": 0.58, "density_g_per_cm3": 5.11, "volume_Å3_per_atom": 17.69, "magnetic_order": "none", "formation_energy_with_spin_orbit_eV_per_atom": -0.283, "band_gap_with_spin_orbit_eV": 0.0, "states_at_fermi_level_with_spin_orbit_per_eV_per_atom": 0.25, "dimensions_of_bonding": 3, "is_polar": false, "nearest_neighbours_Å": {"Al–Al": 2.61, "Au–Al": 2.65, "Mg–Al": 3.08}, "neighbours": {"Mg": "9 Al (3 at 3.08 and 6 at 3.10 Å), 4 Mg (1 at 3.09 and 3 at 3.31 Å) and 3 Au at 3.16 Å", "Au": "6 Al at 2.65 Å and 6 Mg at 3.16 Å [icosahedron]", "Al": "4 Al (2 at 2.61 and 2 at 2.77 Å), 2 Au at 2.65 Å and 6 Mg (2 at 3.08 and 4 at 3.10 Å) [icosahedron]"}, "lowest_mixture_of_other_formulas": [{"formula": "Mg3Au", "space_group": "P6_3cm", "share_of_atoms": 0.333, "formation_energy_eV_per_atom": -0.434, "structure_is_from": "the Materials Project"}, {"formula": "MgAuAl2", "space_group": "Cmcm", "share_of_atoms": 0.333, "formation_energy_eV_per_atom": -0.399, "structure_is_by_analogy": true}, {"formula": "Al", "share_of_atoms": 0.333}], "energy_above_that_mixture_meV_per_atom": 10}, "structure": {"cell": {"a": 5.382, "c": 8.464}, "sites": [["Mg", "4f", "1/3", "2/3", 0.0677], ["Au", "2a", 0, 0, 0], ["Al", "6h", 0.8284, 0.6568, 0.25]], "relaxed_in": "r²SCAN", "before_relaxation": {"source": "a calculated one from the Alexandria database", "space_group": "P6_3/mmc", "cell": {"a": 5.442, "c": 8.526}, "sites": [["Mg", "4f", "1/3", "2/3", 0.0674], ["Au", "2a", 0, 0, 0], ["Al", "6h", 0.8278, 0.6556, 0.25]]}}, "notes_on_the_results": {"notes": ["The relaxed crystal is itself among the listed phases, one from Alexandria.", "No moments survive from a start with parallel spins.", "Its electrons could fill whole bands, but these overlap the next by at least 1.74 eV."]}, "run_times": {"relaxation_and_ground_state": ["The learned potential PET-MAD, first guess at the structure, which DFT may not use (12 atoms): 20 s on 4 vCPUs (AMD EPYC).", "Our DFT code, r²SCAN single point, 4 runs (12 atoms): from 8 s (245 k-points, light settings) to 13 s (486 k-points) on 4 vCPUs (AMD EPYC), summing to 44 s.", "Our DFT code, r²SCAN relaxation, 2 runs (12 atoms): 7 s (245 k-points, 5 steps) and 10 s (486 k-points, 4 steps) on 16 vCPUs (AMD EPYC).", "Our DFT code, r²SCAN single point with band energies (12 atoms, 320 k-points, bands at 95 k-points): 8 s on 16 vCPUs (AMD EPYC).", "Our DFT code, r²SCAN single point with density of states (12 atoms, 144 k-points, 1,152-point k-mesh for the density of states): 8 s on 16 vCPUs (AMD EPYC).", "Our DFT code, r²SCAN+SOC single point with density of states (12 atoms, 144 k-points, 1,152-point k-mesh for the density of states): 16 s on 16 vCPUs (AMD EPYC).", "Together these used 17 vCPU-minutes."]}}